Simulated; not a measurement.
{"formula": "NiTiTeO6", "space_group": "P-31c", "property": "electronic permittivity and Born charges", "method": {"name": "HSE06 perturbation theory, with the ions held, on the structure from r²SCAN+U (U = 2.4 eV on Ni and 1.4 eV on Ti), in its magnetic order", "program": "dft", "known_error": "In our tests of HSE06 on 15 magnetic insulators, beside four in which it gave no value or didn't finish, the electronic permittivity was typically 6% from the measured one, and no crystal's mean error was much over 10%, except in two compounds of Eu, whose values were 20 and 51% too high."}, "notes": ["The indices and the reflectance, at normal incidence, hold well below the gap and above the vibrations, and the polarisability is by Clausius and Mossotti's relation. A single permittivity is a mean over directions, and the single index and the reflectance follow from the mean electronic permittivity. The principal indices are listed lowest first, and the birefringence is their spread.", "Tensors have x along a and y in the plane of a and b, and a Born tensor is that of the atom at its site's listed position, with a row for each direction of the field.", "The structure's stability wasn't tested in HSE06.", "The values leave out spin–orbit coupling.", "The remaining notes are on the crystal's structure and ground state.", "In our tests on oxides of divalent Mn or Ni, the gap in r²SCAN with a U was mostly too narrow, by up to 1.8 eV.", "r²SCAN+U can choose the wrong magnetic order, or give one to a crystal that really has none."], "structure": {"cell": {"a": 5.072, "c": 8.847}, "sites": [["Ni", "2b", 0, 0, 0], ["Ti", "2c", "1/3", "2/3", 0.25], ["Te", "2d", "2/3", "1/3", 0.25], ["O", "12i", 0.0059, 0.3554, 0.6324]], "relaxed_in": "r²SCAN+U (U = 2.4 eV on Ni and 1.4 eV on Ti)", "starting_structure": "a calculated one from the Alexandria database"}, "values": {"electronic_permittivity": 4.48, "refractive_index": 2.12, "principal_refractive_indices": [1.929, 2.204, 2.204], "birefringence": 0.275, "reflectance_below_the_gap": 0.128, "electronic_polarisability_Å3_per_formula_unit": 12.6, "electronic_permittivity_tensor": [[4.86, 0, 0], [0, 4.86, 0], [0, 0, 3.72]], "born_charges_e": [{"site": "Ni", "mean": 2.55, "tensor": [[2.41, 0.06, 0], [-0.06, 2.41, 0], [0, 0, 2.82]]}, {"site": "Ti", "mean": 5.3, "tensor": [[6.18, 0, 0], [0, 6.18, 0], [0, 0, 3.54]]}, {"site": "Te", "mean": 5.13, "tensor": [[5.97, 0, 0], [0, 5.97, 0], [0, 0, 3.46]]}, {"site": "O", "mean": -2.16, "tensor": [[-2.94, -0.41, 0.55], [-0.32, -1.92, -0.36], [0.51, -0.47, -1.64]]}]}, "ground_state": {"method": "r²SCAN+U", "program": "dft", "energy_above_hull_meV_per_atom": 56, "magnetic_order": "antiferromagnetic"}, "run_times": {"this_property": ["HSE06 single point (18 atoms, 18 k-points, spin-polarised): 25 s on 16 vCPUs (Intel Xeon).", "HSE06 DFPT permittivity and Born charges with their ground state (18 atoms, 18 k-points, further k-points of its own for the field's response, spin-polarised): 4.6 min on 16 vCPUs (AMD EPYC).", "Together these used 81 vCPU-minutes."]}}